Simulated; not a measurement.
{"formula": "Co2AgZn9", "space_group": "P4/mmm", "property": "magnetic ground state among collinear orders", "method": {"name": "r²SCAN", "program": "dft", "known_error": "On metals of V to Ni other than oxides and halides in our tests, it told rightly whether a magnet has a net moment or is an antiferromagnet in 82 of 96, made strong magnets' net moments 14% too large on average, and gave moments to 13 of 22 that have no magnetic order. Its competing phases and elements may have used any of our builds. Put on one zero, their energies agreed within 0.13 meV per atom in nine of ten, but about one magnetic run in fifty ended in another state."}, "notes": ["The moments are spins alone, and a site's is that within a sphere whose radius is about 0.4 of its atom's shortest bond.", "r²SCAN puts the magnetic metals Cr, Fe and Co too low in energy beside many of their compounds, so one that has been made can seem unstable, most of all where that element is among its competing phases.", "Plain r²SCAN's moments in the antiferromagnetic metals that we tested were about right where the measured ones are large, but 1 to 2 μB too high where those are about 2 μB or less. Plain r²SCAN also gives moments, small or large, to many metals that have no magnetic order."], "caution": "Some of these results are doubtful; see the notes after them.", "structure": {"cell": {"a": 3.806, "c": 11.073}, "sites": [["Co", "2g", 0, 0, 0.3469], ["Ag", "1a", 0, 0, 0], ["Zn", "1c", 0.5, 0.5, 0], ["Zn", "2e", 0, 0.5, 0.5], ["Zn", "2h", 0.5, 0.5, 0.3385], ["Zn", "4i", 0, 0.5, 0.1828]], "relaxed_in": "r²SCAN", "starting_structure": "a calculated one from the Alexandria database"}, "values": {"magnetic_order": "antiferromagnetic", "kind_of_order_is_decided_in_this_method": true, "net_moment_μB_per_formula_unit": 0.0, "site_moments_μB": {"Co": [1.38, -1.38]}, "list_of_orders": [{"order": "the ground state's order (spins opposed in all of the Co–Co pairs at 3.39 Å, all at 3.83 Å and none at 7.55 Å)", "energy_meV_per_magnetic_atom": -61}, {"order": "spins opposed in all of the Co–Co pairs at 3.39 Å, all at 3.83 Å and all at 7.55 Å", "energy_meV_per_magnetic_atom": -56}, {"order": "spins opposed in none of the Co–Co pairs at 3.39 Å, all at 3.83 Å and none at 7.55 Å", "energy_meV_per_magnetic_atom": -46}, {"order": "spins opposed in none of the Co–Co pairs at 3.39 Å, all at 3.83 Å and all at 7.55 Å", "energy_meV_per_magnetic_atom": -42}, {"order": "parallel spins", "energy_meV_per_magnetic_atom": 0}]}, "ground_state": {"method": "r²SCAN", "program": "dft", "energy_above_hull_meV_per_atom": 51}, "notes_on_the_results": {"notes": ["By their coarse meshes of k-points, the list's energies can be several meV off.", "Spins are opposed in all of the Co–Co pairs at 3.39 Å and in all at 3.81 Å.", "This is the lowest state found from 13 collinear starts. The list's distances and energies, per Co, are from rougher runs with fewer k-points, on the structure to which parallel spins first relaxed. With the two compared states relaxed and with the full k-points, this state lies 67 meV per Co below parallel spins. The list leaves out further states, from −15.1 up."]}}